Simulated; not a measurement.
{"formula": "Rb2Li2PaSe4", "space_group": "C2/m", "property": "band gap", "method": {"name": "HSE06, without phonons or spin–orbit coupling", "program": "dft", "known_error": "We have no test on such magnets, and in our tests on four magnetic dioxides of actinides HSE06 missed the measured gap by 0.3 eV on average."}, "notes": ["Whether the gap is direct is judged in the zone of the magnetic cell, which is twice as large as the crystal's primitive cell and folds its bands.", "Spin–orbit coupling, which is left out, splits a partly filled f shell, and may change this gap markedly.", "The remaining notes are on the crystal's structure and ground state.", "Few compounds of Pa have been made, so a missing competing phase is likelier than usual.", "A partly filled 5f shell has several states in r²SCAN, and a calculation can end in one that is up to 0.1 eV per atom above the lowest, with another gap and another ranking of the magnetic orders.", "r²SCAN puts the filled 5f levels of protactinium too high and the empty ones too low, so the real gap may be much wider than r²SCAN's.", "r²SCAN+rVV10 can choose the wrong magnetic order, or give one to a crystal that really has none."], "caution": "The crystal's structure or ground state is in some doubt; see the notes after the results.", "structure": {"cell": {"a": 15.538, "b": 4.29, "c": 7.916, "beta": 109.75}, "sites": [["Rb", "4i", 0.1383, 0, 0.5637], ["Li", "4i", 0.3179, 0, 0.0118], ["Pa", "2a", 0, 0, 0], ["Se", "4i", 0.1946, 0, 0.1663], ["Se", "4i", 0.4828, 0, 0.2325]], "relaxed_in": "r²SCAN+rVV10", "starting_structure": "a calculated one from the Alexandria database"}, "values": {"band_gap_eV": 2.27, "gap_type": "direct", "least_direct_gap_eV": 2.27, "band_gap_with_spin_orbit_eV": null}, "ground_state": {"method": "r²SCAN+rVV10", "program": "dft", "energy_above_hull_meV_per_atom": 0, "band_gap_eV": 0.87, "band_gap_with_spin_orbit_eV": 0.73, "magnetic_order": "antiferromagnetic"}, "notes_on_the_results": {"notes": ["HSE06 with spin–orbit coupling isn't set up here for magnets. The change that the coupling makes in r²SCAN+rVV10 would leave a gap of 2.13 eV, but what it does to this partly filled shell there needn't hold in HSE06.", "The remaining notes are on the crystal's structure and ground state.", "The ground state's moments on protactinium are the spins alone, without the orbital moments that spin–orbit coupling brings. The real moments on protactinium, and their order, may be quite different, or they may vanish."]}, "run_times": {"this_property": ["HSE06 single point with band energies, 2 runs (18 atoms, 18 k-points, bands at 7 k-points, spin-polarised): 16 to 21 min each on 16 vCPUs (Intel Xeon).", "PBEsol+U single point, 2 runs (18 atoms, 8 k-points, spin-polarised): 25 s to 3.9 min each on 4 vCPUs (Intel Xeon).", "PBEsol+U search for the lowest filling of the orbitals (18 atoms, 8 k-points, spin-polarised, light settings): 5.7 min on 4 vCPUs (Intel Xeon).", "Together these used 10 vCPU-hours."]}}